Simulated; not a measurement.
{"formula": "Sm2Fe17H3", "space_group": "R-3m", "property": "Bader charges", "method": {"name": "r²SCAN, with Bader's analysis of the density", "program": "our DFT code", "known_error": "In our tests on ten compounds of lanthanides with 4f in the core, our DFT code's charge on the lanthanide was 0.03 to 0.08 e higher than VASP's, and no other element's differed by more."}, "notes": ["Sites are numbered by element in the order of the structure's list, and are given only where an element's atoms differ by 0.05 e or more.", "A Bader charge is not an oxidation state: in a salt it's usually smaller, and in an alloy it also counts how the atoms share the space.", "Our own script averages the atoms' charges, and gives any maximum of the density on a bond between two like atoms of a non-metal or metalloid to those atoms.", "Electrons between the atoms, as in an electride, count as an atom's unless the density has a maximum there.", "The remaining notes are on the crystal's structure and ground state.", "Sm is calculated as trivalent, with its 4f electrons held in the core, so their moment and levels are left out. Its PAW file is pslibrary's, regenerated with an added f projector that was set by agreement with VASP.", "r²SCAN can give a metal moments that are too large, or that the real one lacks, and can choose the wrong order.", "r²SCAN puts the magnetic metals Cr, Fe and Co too low in energy beside many of their compounds, so this crystal's energy above the hull may be too high."], "values": {"mean_charges_e": {"Sm": 1.53, "Fe": -0.09, "H": -0.52}, "charges_of_unlike_sites_e": {"Fe1": 0.09, "Fe2": -0.21, "Fe3": -0.05, "Fe4": -0.13}, "mean_basin_volumes_Å3": {"Sm": 17.2, "Fe": 13.0, "H": 4.7}}, "structure": {"cell": {"a": 8.643, "c": 12.499}, "sites": [["Sm", "6c", 0, 0, 0.3395], ["Fe", "6c", 0, 0, 0.0958], ["Fe", "9d", 0.5, 0, 0.5], ["Fe", "18f", 0.2859, 0, 0], ["Fe", "18h", 0.1649, 0.8351, 0.1758], ["H", "9e", 0.5, 0, 0]], "relaxed_in": "r²SCAN", "starting_structure": "a calculated one from the Materials Project"}, "ground_state": {"method": "r²SCAN", "program": "our DFT code", "energy_above_hull_meV_per_atom": 126, "magnetic_order_without_4f_moments": "ferromagnetic"}, "run_times": {"this_property": ["Our DFT code, r²SCAN single point with Bader charges (22 atoms, 400 k-points, spin-polarised): 78 s on 16 vCPUs (AMD EPYC)."]}}